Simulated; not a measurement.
{"formula": "Lu2S3", "space_group": "R-3c", "property": "phonon spectrum", "method": {"name": "harmonic phonons by finite displacements in r²SCAN", "program": "The DFT code for the forces and phonopy 4.13 for the interpolation, with our own scripts for the force constants and sums", "known_error": "In our tests of r²SCAN on insulators without moments, the highest optical frequency at Γ, without any longitudinal shift, was typically 1.3% from the measured one (91 crystals) and the entropy at 298 K 1.2% (62), with nine in ten within about 6 and 4%, but one soft polar mode was 30% too low."}, "notes": ["The force constants are from frozen waves at 4 distinct wavevectors, on a superlattice that is at least 13 Å across.", "The LO–TO splitting is from Born charges and ε∞ found by perturbation theory with r²SCAN.", "The sums over the modes are given whether or not the crystal survives to each temperature, and leave out anharmonicity and thermal expansion.", "An instability between the calculated wavevectors could be missed, as could a weak one to a uniform strain.", "The Debye temperature is that of a Debye spectrum with the same mean frequency, and can lie far from the usual one, which rests on the sound waves.", "The dispersion's lines are in the reciprocal axes of the conventional cell, and run from Γ up to the wave that doubles the primitive cell. A point with * is interpolated, which is least sure for the lowest branches, and can make a real mode imaginary. At ζ = 0 the longitudinal modes have their shift for that direction.", "Wavevectors q are in the reciprocal axes of the conventional cell.", "The remaining notes are on the crystal's structure and ground state.", "A real form can lie above another if it is made at high pressure or temperature. DFT can also misrank two forms, as r²SCAN puts rutile above anatase, and hcp Co above bcc.", "The gap in r²SCAN is typically 20 to 30% too narrow, by our tests."], "values": {"has_imaginary_modes": false, "highest_frequency_cm-1": 343, "optical_frequencies_at_gamma_cm-1": [71, 86, 86, 92, 94, 94, 135, 135, 156, 156, 157, 157, 167, 167, 184, 236, 236, 246, 246, 249, 275, 283, 283, 307, 307, 314, 341], "frequencies_at_zone_boundary_cm-1": {"q = (0, 1/2, 1)": [51, 55, 64, 65, 72, 79, 82, 84, 108, 111, 144, 153, 154, 164, 166, 174, 179, 185, 240, 243, 246, 250, 266, 273, 280, 284, 306, 327, 329, 337], "q = (1/2, 0, 1/2)": [55, 55, 57, 57, 71, 71, 114, 114, 119, 119, 127, 127, 152, 152, 163, 163, 189, 189, 241, 241, 253, 253, 265, 265, 285, 285, 323, 323, 332, 332], "q = (0, 0, 3/2)": [61, 61, 61, 61, 72, 72, 114, 114, 118, 118, 118, 118, 164, 164, 164, 164, 178, 178, 241, 241, 241, 241, 296, 296, 296, 296, 297, 297, 341, 341]}, "dispersion_cm-1": {"(ζ, 0, 0)": {"ζ = 0": [0, 0, 0, 71, 86, 86, 92, 94, 95, 135, 135, 156, 156, 157, 157, 167, 184, 189, 236, 246, 246, 249, 275, 279, 283, 307, 307, 314, 334, 341], "ζ = 3/4*": [48, 52, 66, 69, 72, 81, 83, 104, 114, 121, 133, 137, 159, 160, 164, 167, 183, 184, 239, 242, 246, 248, 274, 282, 286, 289, 311, 314, 336, 339], "ζ = 3/2": [51, 55, 64, 65, 72, 79, 82, 84, 108, 111, 144, 153, 154, 164, 166, 174, 179, 185, 240, 243, 246, 250, 266, 273, 280, 284, 306, 327, 329, 337]}, "(ζ, ζ, 0)": {"ζ = 0": [0, 0, 0, 71, 86, 86, 92, 94, 95, 135, 135, 156, 156, 157, 157, 167, 184, 189, 236, 246, 246, 249, 275, 279, 283, 307, 307, 314, 334, 341], "ζ = 1/3*": [55, 59, 59, 62, 65, 78, 83, 96, 123, 128, 129, 139, 153, 161, 163, 171, 184, 187, 243, 246, 246, 250, 263, 270, 275, 283, 320, 325, 330, 334], "ζ = 1/2": [51, 55, 64, 65, 72, 79, 82, 84, 108, 111, 144, 153, 154, 164, 166, 174, 179, 185, 240, 243, 246, 250, 266, 273, 280, 284, 306, 327, 329, 337]}, "(0, 0, ζ)": {"ζ = 0": [0, 0, 0, 71, 86, 86, 92, 94, 94, 135, 135, 156, 157, 157, 167, 167, 184, 184, 236, 236, 246, 246, 275, 283, 283, 307, 307, 314, 338, 341], "ζ = 3/4*": [36, 36, 58, 71, 77, 77, 90, 102, 102, 132, 132, 143, 158, 158, 167, 167, 180, 182, 235, 235, 248, 248, 283, 287, 287, 304, 304, 308, 339, 343], "ζ = 3/2": [61, 61, 61, 61, 72, 72, 114, 114, 118, 118, 118, 118, 164, 164, 164, 164, 178, 178, 241, 241, 241, 241, 296, 296, 296, 296, 297, 297, 341, 341]}}, "density_of_states": {"bin_width_cm-1": 20, "percent_of_modes": [0, 1, 6, 12, 6, 6, 6, 9, 8, 6, 0, 2, 12, 7, 6, 4, 9, 0]}, "mean_frequency_cm-1": 183, "mean_frequency_by_element_cm-1": {"Lu": 103, "S": 236}, "debye_temperature_of_the_mean_frequency_K": 351, "widest_gap_cm-1": 44, "branch_groups": [{"branches": 18, "range_cm-1": [0, 190], "kinetic_energy_percent": {"Lu": 64, "S": 36}}, {"branches": 12, "range_cm-1": [234, 343], "kinetic_energy_percent": {"S": 96}}], "zero_point_energy_meV_per_atom": 34.0, "vibrational_free_energy_meV_per_atom": {"50 K": 33, "100 K": 29, "200 K": 10, "298 K": -19, "600 K": -151, "1000 K": -385}, "vibrational_entropy_J_per_K_mol_atoms": {"50 K": 4.0, "100 K": 11.5, "200 K": 24.1, "298 K": 33.0, "600 K": 49.7, "1000 K": 62.3}, "isochoric_heat_capacity_J_per_K_mol_atoms": {"50 K": 7.2, "100 K": 14.7, "200 K": 21.2, "298 K": 23.1, "600 K": 24.5, "1000 K": 24.8}, "isochoric_specific_heat_at_298_K_J_per_g_K": 0.259, "mean_on_site_force_constant_N_per_m": {"Lu": 138, "S": 115}, "rms_displacement_along_one_axis_at_298_K_Å": {"Lu": 0.086, "S": 0.093}, "rms_displacement_along_one_axis_at_0_K_Å": {"Lu": 0.034, "S": 0.051}, "rms_displacement_by_axis_at_298_K_Å": {"Lu": {"c": 0.087, "perpendicular to c": 0.086}, "S": {"c": 0.096, "perpendicular to c": 0.092}}}, "measured": ["Measured: Debye temperature 266 K (ε, Al2O3 structure).", "Measured: Debye temperature 265 K (calorimetric, adiabatic calorimetry).", "Measured on Lu2S3 (R-3c): highest zone-centre phonon 312 cm⁻¹ (doped, highest Raman peak)."], "structure": {"cell": {"a": 6.715, "c": 18.195}, "sites": [["Lu", "12c", 0, 0, 0.1512], ["S", "18e", 0.3045, 0, 0.25]], "relaxed_in": "r²SCAN", "starting_structure": "a calculated one from the Materials Project"}, "ground_state": {"method": "r²SCAN", "program": "dft", "energy_above_hull_meV_per_atom": 16, "magnetic_order": "none"}, "notes_on_the_results": {"notes": ["The optical frequencies at Γ are without the shift of the longitudinal modes, which takes none above the highest.", "The zone's boundary is listed only where a wave doubles the cell. The softest mode there has 83% of its kinetic energy on Lu and 17% on S. Lu moves furthest.", "The remaining notes are on the crystal's structure and ground state.", "The crystal lies 16 meV per atom above another structure of this formula, one built by analogy with a form of Sc₂S₃, in space group Fddd."]}, "run_times": {"this_property": ["r²SCAN single point, 7 runs (10 atoms, 4×4×4 k-mesh): 9 to 22 s each on 4 vCPUs (AMD EPYC), summing to 2.2 min.", "r²SCAN single point, 19 runs (20 atoms, 32 k-points): 12 to 17 s each on 16 vCPUs (AMD EPYC), summing to 4.4 min.", "r²SCAN DFPT permittivity and Born charges with their ground state (10 atoms, 50 k-points, further k-points of its own for the field's response): 37 s on 4 vCPUs (Intel Xeon 6975P-C).", "phonopy, phonon spectrum and thermal properties from given force constants (10 atoms): 3 s on 4 vCPUs (AMD EPYC).", "phonopy, phonon density of states from given force constants (10 atoms): 2 s on 4 vCPUs (AMD EPYC).", "phonopy, phonon dispersion from given force constants (10 atoms): 1 s on 4 vCPUs (AMD EPYC).", "Together these used 82 vCPU-minutes."]}}